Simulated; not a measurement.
{"formula": "NaBiCd2O4", "space_group": "I-4m2", "property": "spin–orbit splittings at the band edges", "method": {"name": "r²SCAN with spin–orbit coupling", "program": "dft", "known_error": "In our tests on 11 semiconductors with no atom heavier than tellurium, r²SCAN's split-off energies were typically 5% under the measured ones (in Carrier and Wei, arXiv:cond-mat/0403409), while its gaps are usually too narrow, and its spin splittings have had only one test against measurement (Sakano et al., arXiv:1205.3005)."}, "notes": ["The bands, and so the gap, were made self-consistent with spin–orbit coupling, with no atom moved.", "Coordinates of k are in the reciprocal axes of the conventional cell.", "The remaining notes are on the crystal's structure and ground state.", "The ground state's two gaps alone don't show whether spin–orbit coupling has inverted the bands.", "The gap of an oxide of Zn, Cd, In or tetravalent Sn in r²SCAN is often half the real one.", "With spin–orbit coupling a gap in r²SCAN is usually too narrow, unless the bands are inverted, so it needn't be nearer the real one than the gap without."], "caution": "Some of these results are doubtful; see the notes after them.", "values": {"r²SCAN_gap_without_the_coupling_eV": 1.05, "r²SCAN_gap_with_the_coupling_eV": 0.37, "valence_top_at": "zone-boundary point k = (0.5, 0.5, 0)", "conduction_bottom_at": "near k = (0.5, 0.5, 0.04)", "valence_spin_splitting_meV": 0, "valence_spin_splitting_coefficient_α_eV_Å": "under 0.05", "conduction_spin_splitting_meV": 11, "conduction_spin_splitting_coefficient_α_eV_Å": 0.26}, "structure": {"cell": {"a": 4.823, "c": 9.34}, "sites": [["Na", "2a", 0, 0, 0], ["Bi", "2c", 0, 0.5, 0.25], ["Cd", "2b", 0, 0, 0.5], ["Cd", "2d", 0, 0.5, 0.75], ["O", "4e", 0, 0, 0.2559], ["O", "4f", 0, 0.5, 0.5026]], "relaxed_in": "r²SCAN", "starting_structure": "a calculated one from the Alexandria database"}, "ground_state": {"method": "r²SCAN", "program": "dft", "energy_above_hull_meV_per_atom": 58, "magnetic_order": "none"}, "notes_on_the_results": {"notes": ["In so narrow a gap the coupling may have inverted the bands, which this calculation doesn't check.", "r²SCAN's gap with the coupling, 0.37 eV, is well under HSE06's with spin–orbit coupling, 0.70, which can make the spin splittings many times too large.", "Without the coupling, the conduction edge at the zone-boundary point k = (0.5, 0.5, 0) has three levels within 1.78 eV. With it, the second pair of levels there lies 1.71 eV higher than the first, and the third 2.61 eV higher. The closest fit to one threefold level has a split-off energy of 1.74 eV. That doesn't count as a value, since levels so far apart may be unrelated, and fit by chance.", "Without the coupling, the valence edge isn't a threefold level that lies clear of the other bands, so it gets no split-off energy.", "Spins at the valence edge: the band's two branches lie within 1 meV of each other. Near the zone-boundary point k = (0.5, 0.5, 0) they have no splitting that is linear in k, or one with a coefficient under 0.05 eV Å. The fit gives about 0.008, which is too small to be resolved here.", "Spins at the conduction edge: the band's two branches lie 11 meV apart. The edge lies 0.028 Å⁻¹ from the zone-boundary point k = (0.5, 0.5, 0), where time reversal makes them meet, and 1.3 meV lower than the band there. Near that point they part by 2αk, with a linear coefficient α of 0.26 eV Å along [1 −1 0], 0.20 along [0 0 1], and 0.12 at right angles to both. The spins point towards the point or away from it, in a radial pattern, one way where k lies along [0 0 1] and the other way where it lies across that. Their component along any one axis makes up at most 68% of their squared length, with each direction of k weighted by its splitting squared. But the spin–orbit field that splits the branches keeps less to one axis than the spins do, since they follow it more fully along some axes than along others. The field's share, which is the largest α² over the sum of α² along α's three principal axes, is 56%, and counts as the overall share. Rashba's pattern makes up 0% of the spins' squared length, with the same weights."]}, "run_times": {"this_property": ["r²SCAN+SOC single point with band energies (8 atoms, 75 k-points, with a search for the band edges over many further k-points): 19 s on 16 vCPUs (Intel Xeon)."]}}